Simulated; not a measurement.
{"formula": "K2BaMgSb2", "space_group": "Pmc2_1", "property": "relaxed structure and formation energy", "method": {"name": "r²SCAN+rVV10", "program": "dft"}, "notes": ["A learned potential took the relaxation's first steps, and DFT finished it. No distortion of lower symmetry was looked for, except any that an order of spins or orbitals brings, so the crystal may be unstable against one.", "The values with spin–orbit coupling rest on a further run, with no atom moved. All the others leave it out.", "The hull is built from a list of measured and predicted phases of these elements, in the same method. Most of those were relaxed by a learned potential and then loosely by DFT, which in a few left the potential's cell as it was.", "A label such as K1 counts that element's sites, in the structure's order.", "The formation energy is relative to bcc K, bcc Ba, hcp Mg and rhombohedral Sb.", "Our list of phases has no other structure of this formula, so none was compared.", "Without spin–orbit coupling, a narrow gap in r²SCAN+rVV10 of a compound of Sb, Te, Hg or Tl can be too wide as well as too narrow.", "With spin–orbit coupling a gap in r²SCAN+rVV10 is usually too narrow, so it needn't be nearer the real one than the gap without."], "values": {"formation_energy_eV_per_atom": -0.869, "energy_above_hull_meV_per_atom": 16, "cohesive_energy_eV_per_atom": 2.78, "band_gap_eV": 1.0, "gap_is_direct": false, "least_direct_gap_eV": 1.02, "density_g_per_cm3": 3.78, "volume_Å3_per_atom": 35.36, "magnetic_order": "none", "formation_energy_with_spin_orbit_eV_per_atom": -0.87, "band_gap_with_spin_orbit_eV": 0.84, "least_direct_gap_with_spin_orbit_eV": 0.84, "dimensions_of_bonding": 3, "is_polar": true, "nearest_neighbours_Å": {"Mg–Sb": 2.96, "K–Sb": 3.38, "Ba–Sb": 3.45}, "neighbours": {"K1": "4 Sb (1 at 3.38, 2 at 3.43 and 1 at 3.47 Å), 4 K (2 at 3.75 and 2 at 3.81 Å), 2 Ba at 4.02 and 4.11 Å and 2 Mg at 4.02 Å", "K2": "5 Sb (2 at 3.67, 1 at 3.86 and 2 at 4.04 Å), 6 K (2 at 3.75, 2 at 3.81 and 2 at 4.51 Å), 2 Mg at 3.94 and 4.06 Å and 2 Ba at 4.44 Å", "Ba": "5 Sb (1 at 3.45, 2 at 3.50 and 2 at 3.59 Å), 4 Mg (2 at 3.63 and 2 at 4.11 Å), 4 K (1 at 4.02, 1 at 4.11 and 2 at 4.44 Å) and 2 Ba at 4.38 Å [1 more Sb at 4.11 Å]", "Mg": "4 Sb (2 at 2.96, 1 at 3.07 and 1 at 3.12 Å), 4 Ba (2 at 3.63 and 2 at 4.11 Å) and 4 K (1 at 3.94, 2 at 4.02 and 1 at 4.06 Å)", "Sb1": "2 Mg at 2.96 Å (118° apart), 6 K at 3.38 to 4.04 Å and 1 Ba at 3.45 Å [1 more Ba at 4.11 Å]", "Sb2": "2 Mg at 3.07 and 3.12 Å, 3 K (2 at 3.43 and 1 at 3.86 Å) and 4 Ba (2 at 3.50 and 2 at 3.59 Å)"}, "lowest_mixture_of_other_formulas": [{"formula": "KBaSb", "space_group": "P6_3/mmc", "share_of_atoms": 0.5, "formation_energy_eV_per_atom": -1.029, "structure_is_from": "OQMD"}, {"formula": "KMgSb", "space_group": "P4/nmm", "share_of_atoms": 0.5, "formation_energy_eV_per_atom": -0.742, "structure_is_from": "the Materials Project"}], "energy_above_that_mixture_meV_per_atom": 16}, "structure": {"cell": {"a": 5.089, "b": 9.8, "c": 8.508}, "sites": [["K", "2a", 0, 0.1581, 0], ["K", "2b", 0.5, 0.0757, 0.3201], ["Ba", "2a", 0, 0.4473, 0.3351], ["Mg", "2b", 0.5, 0.3221, 0.686], ["Sb", "2a", 0, 0.1844, 0.6045], ["Sb", "2b", 0.5, 0.3891, 0.0448]], "relaxed_in": "r²SCAN+rVV10", "before_relaxation": {"source": "a calculated one, made by putting other elements into a structure from the Materials Project or the Crystallography Open Database and relaxing it with the learned potential PET-OMat", "space_group": "Pmc2_1", "cell": {"a": 5.109, "b": 9.99, "c": 8.639}, "sites": [["K", "2a", 0, 0.1601, 0], ["K", "2b", 0.5, 0.0809, 0.3245], ["Ba", "2a", 0, 0.4453, 0.3419], ["Mg", "2b", 0.5, 0.3229, 0.6907], ["Sb", "2a", 0, 0.1831, 0.6077], ["Sb", "2b", 0.5, 0.3903, 0.0492]]}}, "notes_on_the_results": {"notes": ["No moments survive from a start with parallel spins.", "The band gap is indirect, from the zone-boundary point k = (0, 0.5, 0) to Γ. The least direct gap lies at Γ. Here k is in the reciprocal axes of the conventional cell."], "on_the_method": {"known_error": "On compounds with a large volume per atom in our tests, it missed measured formation enthalpies by 0.06 eV per atom and volumes by 1.7% on average. Its competing phases and elements may have used any of our builds. Put on one zero, their energies agreed within 0.13 meV per atom in nine of ten, but about one magnetic run in fifty ended in another state."}}, "run_times": {"relaxation_and_ground_state": ["The learned potential PET-MAD, first guess at the structure, which DFT may not use (12 atoms): 13 s on 4 vCPUs (AMD EPYC).", "r²SCAN+rVV10 single point, 2 runs (12 atoms): 11 s (16 k-points) and 27 s (24 k-points, spin-polarised) on 4 vCPUs (Intel Xeon).", "r²SCAN+rVV10 relaxation, 2 runs (12 atoms): 20 s (90 k-points, 2 steps) and 31 s (54 k-points, 6 steps) on 16 vCPUs (Intel Xeon).", "r²SCAN+rVV10 single point with band energies (12 atoms, 24 k-points, bands at 55 k-points): 40 s on 16 vCPUs (Intel Xeon).", "r²SCAN+rVV10 single point with band energies (12 atoms, 24 k-points, bands at 15 k-points): 37 s on 4 vCPUs (Intel Xeon).", "r²SCAN+rVV10+SOC single point with band energies, 2 runs (12 atoms, 16 k-points): 16 s (bands at 13 k-points) and 24 s (with a search for the band edges over many further k-points) on 16 vCPUs (Intel Xeon).", "Together these used 41 vCPU-minutes."]}}